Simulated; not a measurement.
{"formula": "BaZnSiO4", "space_group": "Cm", "property": "spin–orbit splittings at the band edges", "method": {"name": "r²SCAN with spin–orbit coupling", "program": "dft", "known_error": "In our tests on 11 semiconductors with no atom heavier than tellurium, r²SCAN's split-off energies were typically 5% under the measured ones (in Carrier and Wei, arXiv:cond-mat/0403409), while its gaps are usually too narrow, and its spin splittings have had only one test against measurement (Sakano et al., arXiv:1205.3005)."}, "notes": ["The bands, and so the gap, were made self-consistent with spin–orbit coupling, with no atom moved.", "Coordinates of k are in the reciprocal axes of the conventional cell.", "The remaining notes are on the crystal's structure and ground state.", "The gap in r²SCAN is typically 20 to 30% too narrow, by our tests."], "caution": "The crystal's structure or ground state is in some doubt; see the notes after the results.", "values": {"r²SCAN_gap_without_the_coupling_eV": 4.28, "r²SCAN_gap_with_the_coupling_eV": 4.28, "valence_top_at": "zone-boundary point k = (1, 0, −0.5)", "conduction_bottom_at": "Γ", "valence_spin_splitting_meV": 0, "valence_spin_splitting_coefficient_α_eV_Å": "under 0.05", "conduction_spin_splitting_meV": 0, "conduction_spin_splitting_coefficient_α_eV_Å": "under 0.05"}, "structure": {"cell": {"a": 9.157, "b": 5.585, "c": 5.164, "beta": 123.93}, "sites": [["Ba", "2a", 0, 0, 0], ["Zn", "2a", 0.2782, 0, 0.7747], ["Si", "2a", 0.5215, 0, 0.5176], ["O", "2a", 0.3278, 0, 0.1883], ["O", "2a", 0.498, 0, 0.809], ["O", "4b", 0.1309, 0.2641, 0.5337]], "relaxed_in": "r²SCAN", "starting_structure": "a calculated one from the Open Quantum Materials Database"}, "ground_state": {"method": "r²SCAN", "program": "dft", "energy_above_hull_meV_per_atom": 83, "magnetic_order": "none"}, "notes_on_the_results": {"notes": ["Without the coupling, neither edge is a threefold level that lies clear of the other bands, so no split-off energy is given.", "Spins at the valence edge: the band's two branches lie within 1 meV of each other. Near the zone-boundary point k = (1, 0, −0.5) they have no splitting that is linear in k, or one with a coefficient under 0.05 eV Å. The fit gives about 0.034, which is too small to be resolved here.", "Spins at the conduction edge: the band's two branches lie within 1 meV of each other. Near Γ they have no splitting that is linear in k, or one with a coefficient under 0.05 eV Å. The fit gives about 0.038, which is too small to be resolved here.", "The remaining notes are on the crystal's structure and ground state.", "Another structure of this formula, one from the Materials Project in space group P6_3, lies 73 meV per atom below the crystal."]}, "run_times": {"this_property": ["r²SCAN+SOC single point with band energies (7 atoms, 75 k-points, with a search for the band edges over many further k-points): 15 s on 16 vCPUs (AMD EPYC)."]}}